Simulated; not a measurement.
{"property": "capture of carriers at a defect's level", "host": "wurtzite ZnO", "formula": "ZnO", "space_group": "P6_3mc", "defect": "P on a site of O", "symbol": "P_O", "level": "(+5/+4)", "method": "Every value is calculated by DFT, and not measured, in our plane-wave PAW DFT code. Each is under its method's name: the screened hybrid HSE06; DD-r²SCAN, which is r²SCAN with a share of 1/ε∞ = 0.229 of unscreened exact exchange; the middle-range hybrid HISS; or plain r²SCAN, whose gap is too narrow. The cell has 140 sites, on r²SCAN's lattice, with one mean-value k-point and smooth cutoffs centred on 510 eV (HSE06 and HISS) and 540 eV (DD-r²SCAN and r²SCAN). Each charge's start came from a search of many sites, shapes and spins in r²SCAN and HSE06. HSE06 relaxed those starts. To find two states that a downhill path joins, one charge's structure is then given the other charge and relaxed. Each method relaxed both states at those spins, and followed each along the line through the minima, with closed shells kept unpolarised. Lower electronic states were searched for at both minima's structures, and not at the other points. The points take a looser SCF tolerance than the default, which moved a test's energy by under 0.2 meV. Where the carrier leaves its orbital on the defect, the difference of the two curves is extended as a straight line. Levels have Kumagai and Oba's correction (Phys. Rev. B 89, 195205), and count from that method's own band edges. The ions beyond the cell are added, as a second vibration that a point charge displaces, to the relaxation energies, Huang–Rhys factors, light, barriers and cross-sections. Cross-sections follow Alkauskas, Yan and Van de Walle (Phys. Rev. B 90, 075202), on each method's anharmonic curves. All take HSE06's electron–phonon coupling with the bands within 26 meV of the edge, uncorrected for the cell's charge, and a point charge's Sommerfeld factor at HSE06's harmonic mean mass. That analysis is by our own code. There is no spin–orbit coupling, dispersion term, vibrational entropy or narrowing of the gap by vibrations.", "lab_check": {"result": "This kind missed most of the marks that were set before it was compared with measurements. Only its levels passed. The figures are HSE06's, mostly for Si, Ge and GaN, and no gate oxide or silicon nitride was checked.", "levels": "Passed in HSE06 and DD-r²SCAN, and missed in the other two. 55 of 57 were found, and missed by 0.13 eV on average (10% of the gap), and by up to 0.67. DD-r²SCAN's missed by 0.13, HISS's by 0.18 and r²SCAN's by 0.28. Differences within a host missed by 0.14 eV, which is 90% of their mean size, though those over 0.2 eV had the right sign in 93% of pairs. The only three in oxides (Ga₂O₃ and ZnO) were all about 0.4 eV too shallow (34 to 71% of their depth). HSE06's gaps of GaN and AlN are 8% too narrow, and the other hybrids' 5 to 16% too wide. Oxides' gaps may be further off.", "relaxation_energies": "Missed. 20 were too large by 0.17 eV on average (53% of the measured mean), as an offset and not a factor, and the other hybrids' were larger still. In GaN about 0.07 eV of that comes from how the measured ones are defined. Changes within a host were good to 28%, and those over 0.1 eV had the right sign in 96% of pairs. Ten phonon energies were 37% too low, largely as they leave out the ions beyond the cell.", "light": "Missed. All 16 energies were too low, by 0.45 eV on average (17%; DD-r²SCAN's missed by 12% and HISS's by 11%) and by up to 1.3 in ZnO, though changes over 0.2 eV within a host all had the right sign. Ten widths in GaN were within 11% on average, but their order was unreliable.", "cross_sections": "Missed badly. 30 of 44 got a value. The 16 that release under three times their relaxation energy were off by a median factor of 10, and by up to 10⁵. The other 14 were off by a median factor of about 6,000, and by up to 10¹⁰ or more, nearly all too low, as were all 7 at attractive centres.", "barriers": "Missed. The cross-sections' own had a value for only 11, which missed by 0.02 eV on average, or as much as their size. Of the 16 classical barriers on the curves, 8 were under 0.1 eV, and the rest were 0.12 to 2.3 eV. So a high barrier or a small cross-section here doesn't show that the real capture is slow."}, "known_error": "A random sample, of 69 levels of 25 defects, was repeated in HSE06 in a cell about twice as large, at one k-point. In gaps over 2 eV the levels moved by 0.3% of the gap on average, the relaxation energies by 1.5% of their mean and the barriers by 5% of theirs. In narrower gaps those were 1.3%, 7% and 27%, the last mostly in a few cases. Cross-sections typically moved under twofold, but at worst by over 10⁵ (in Ge). By the later, fuller set of those repeats, about one in nine distances between the minima, and one in seven Huang–Rhys factors, moved by 10% or more. Searching 26 crossings in all coordinates changed their barriers by about 20% of their mean, and lowered 5 by over 0.1 eV. In a small cell, VASP's HSE06 repeated 172 sums of the two relaxation energies to 0.3% of their mean in the wider gaps, and to 0.5% in the narrower. In one more it ended in another electronic state, and was 55% higher. A barrier that rests on an extended curve is rough. Searching 47 defects again, with three times the random moves, found a state that was over 0.1 eV lower at 5 of their 154 stable charges (3%), all in oxides.", "definitions": "Q is the mass-weighted distance along the straight line from the higher charge's minimum (x = 0) to the lower's (x = 1). A charge's relaxation energy is its energy at the other's structure above its own minimum. Its phonon energy is from the cell's curvature along Q about that minimum, and its Huang–Rhys factor counts the phonons in its relaxation. A barrier on the curves is the least classical energy at which the two states meet, with the carrier at its band's edge. Tunnelling or a crossing off the line can make a real activation energy far lower, and a repulsive centre's field adds to it. Marcus's is (released − λ)²/4λ, for the mean relaxation energy λ, where the two are within twofold. A capture is inverted if it releases more than the final charge's relaxation energy. Light's energies are vertical ones, between the level and that band's edge. They're given where they lie in the gap and both charges keep the carrier on the defect, and don't show that it glows. A width is at half height, for a Gaussian. It takes one vibration along the line for all those in the cell, and so is narrower than they would give wherever soft and stiff ones both take part. A cross-section is for direct capture by many phonons alone, into one final structure, and is the coefficient over √(3kT/m), with the density-of-states mass. It leaves out capture through excited or hydrogen-like states, other vibrations, Auger capture and light, so a real one can be far larger. The carrier is taken to be in its band, though many oxides trap holes by themselves. A host's atom between the sites, with an empty site beside it, has sometimes just swung aside by about 1 Å, with its bonds whole. A small v is a vacancy.", "notes_with_values_in_HSE06_unless_they_name_another_method": ["Some of these results are doubtful; see the notes after them."], "band_gap_eV": {"HSE06": 2.54, "DD-r²SCAN": 3.35, "HISS": 3.46, "r²SCAN": 1.26}, "level_above_valence_band_eV": {"HSE06": 1.18, "DD-r²SCAN": 1.66, "HISS": 2.05, "r²SCAN": 0.23}, "distance_between_the_minima_u½Å": {"HSE06": 5.94, "DD-r²SCAN": 5.92, "HISS": 5.94, "r²SCAN": 6.36}, "longest_move_of_an_atom_Å": {"HSE06": 0.47, "DD-r²SCAN": 0.47, "HISS": 0.45, "r²SCAN": 0.52}, "part_of_each_relaxation_energy_from_ions_beyond_the_cell_eV": 0.21, "states": [{"charge": 5, "net_spin_μB": 0, "structure_in_HSE06": "One P lies between the sites, with 3 O at 1.57 to 1.59 Å and 2 Zn at 2.24 to 2.74 Å. One O lies between the sites, with 1 P at 1.59 Å, 3 Zn at 2.00 to 2.32 Å and 1 O at 2.45 Å. A 4-fold site of O is empty, 1.84 Å from the P and 2.26 Å from the O. A 4-fold site of O is empty, 2.69 Å from the P and 1.15 Å from the O. The two empty sites are 3.24 Å apart. Those two atoms are 1.59 Å apart. Of the host's other atoms, these have drawn together: O–Zn from 3.23 to 2.23 Å. Of the host's other atoms, these have drawn apart: Zn–O from 1.97 to 2.90 Å, Zn–O from 1.97 to 2.73 Å and O–Zn from 1.98 to 3.29 Å.", "relaxation_energy_eV": {"HSE06": 1.24, "DD-r²SCAN": 1.32, "HISS": 1.39, "r²SCAN": 1.12}, "phonon_energy_meV": {"HSE06": 15, "DD-r²SCAN": 16, "HISS": 16, "r²SCAN": 14}, "Huang_Rhys_factor": {"HSE06": 71.0, "DD-r²SCAN": 74.0, "HISS": 76.0, "r²SCAN": 69.0}}, {"charge": 4, "net_spin_μB": 1, "structure_in_HSE06": "One P lies between the sites, with 3 O at 1.56 to 1.60 Å and 2 Zn at 2.23 to 2.68 Å. One O lies between the sites, with 1 P at 1.60 Å, 3 Zn at 2.11 to 2.22 Å and 2 O at 2.46 to 2.63 Å. A 4-fold site of O is empty, 2.00 Å from the P and 2.32 Å from the O. A 4-fold site of O is empty, 2.72 Å from the P and 1.16 Å from the O. The two empty sites are 3.24 Å apart. Those two atoms are 1.60 Å apart. Of the host's other atoms, these have drawn apart: Zn–O from 1.97 to 3.14 Å, Zn–O from 1.97 to 2.69 Å and O–Zn from 1.98 to 3.24 Å.", "relaxation_is_a_rough_one_from_an_extended_curve_in": "HSE06, DD-r²SCAN, HISS and r²SCAN", "relaxation_energy_eV": {"HSE06": 1.02, "DD-r²SCAN": 1.17, "HISS": 1.26, "r²SCAN": 0.94}, "phonon_energy_meV": {"HSE06": 17, "DD-r²SCAN": 18, "HISS": 18, "r²SCAN": 15}, "Huang_Rhys_factor": {"HSE06": 50.0, "DD-r²SCAN": 57.0, "HISS": 61.0, "r²SCAN": 51.0}}], "electron_capture": {"reaction": "P_O(+5) + e⁻ → P_O(+4)", "centre": "attractive", "energy_released_eV": {"HSE06": 1.36, "DD-r²SCAN": 1.68, "HISS": 1.41, "r²SCAN": 1.03}, "barrier_rests_on_an_extended_curve_in": "HSE06, DD-r²SCAN, HISS and r²SCAN", "barrier_on_the_curves_eV": {"HSE06": 0.03, "DD-r²SCAN": 0.06, "HISS": 0.0, "r²SCAN": 0.0}, "Marcus's_barrier_eV": {"HSE06": 0.01, "DD-r²SCAN": 0.04, "HISS": 0.0, "r²SCAN": 0.0}, "absorbed_light_that_frees_the_carrier_eV": {"DD-r²SCAN": 3.0, "HISS": 2.81}, "doubts_on_the_cross_section": "A value over 1.7e-13 cm² passes what s-wave scattering allows at 300 K, so it only shows that the capture is very fast.", "direct_multiphonon_cross_section_at_300_K_cm²": {"HSE06": 1.2e-11, "DD-r²SCAN": 4.9e-12, "HISS": 2.3e-11, "r²SCAN": 3.3e-11}, "its_range_among_the_hybrids_in_decades": 0.7, "in_HSE06": {"coupling_eV_per_u½Å": 0.12, "coupling_taken_at": "P_O(+4)", "Sommerfeld_factor_at_300_K": 44.0, "coefficient_at_300_K_cm³_per_s": 0.00029, "cross_section_cm²": {"150 K": 1.7e-11, "450 K": 9.6e-12}, "its_activation_energy_near_300_K_eV": -0.01}}, "hole_capture": {"reaction": "P_O(+4) + h⁺ → P_O(+5)", "centre": "repulsive", "energy_released_eV": {"HSE06": 1.18, "DD-r²SCAN": 1.66, "HISS": 2.05, "r²SCAN": 0.23}, "barrier_rests_on_an_extended_curve_in": "r²SCAN", "barrier_on_the_curves_eV": {"HSE06": 0.0, "DD-r²SCAN": 0.03, "HISS": 0.09}, "Marcus's_barrier_eV": {"HSE06": 0.0, "DD-r²SCAN": 0.04, "HISS": 0.1, "r²SCAN": 0.16}, "emitted_light_eV": {"DD-r²SCAN": 0.35, "HISS": 0.65}, "its_width_at_0_K_eV": {"HISS": 0.44}, "no_cross_section": "No usable electron–phonon coupling was obtained."}, "agreement_between_methods": {"the_level_lies": {"in the gap's lower half": "HSE06, DD-r²SCAN and r²SCAN", "in the gap's upper half": "HISS"}, "the_lower_barrier_on_the_curves_is": {"neither, within 0.05 eV or both too high": "HSE06 and DD-r²SCAN", "the electron's": "HISS and r²SCAN"}, "the_electron's_capture_is": {"inverted": "HSE06, DD-r²SCAN, HISS and r²SCAN"}, "the_hole's_capture_is": {"not inverted": "HSE06 and r²SCAN", "inverted": "DD-r²SCAN and HISS"}, "range_of_λ_among_the_hybrids_as_percent_of_its_mean": 16}, "atoms_in_HSE06": {"orbital_that_takes_the_carrier": "By Löwdin's projections at x = 0.5 and one k-point, which can make like atoms differ, it has 21% on Zn6 (mostly s), 13% on Zn1 (mostly s), 9% on Zn2 (mostly p) and 7% on P1 (mostly p), and 14% on the half of the atoms that is furthest from the defect.", "bonds_and_near_distances_that_change_most_Å_from_+5_to_+4": ["Zn1–Zn6 3.70 → 2.92", "O6–Zn7 2.225 → 2.397", "Zn1–O1 2.000 → 2.113", "Zn4–O1 2.322 → 2.220", "Zn8–Zn7 2.727 → 2.801", "O5–Zn6 1.897 → 1.968", "Zn6–O4 1.887 → 1.956"], "columns": "atom | place at x = 0, in Å from the defect's middle | move to x = 1, in Å | moments at x = 0 and 1, in μB | Bader charges likewise", "nearest_atoms": ["P1 | 0.59 -1.00 -0.26 | -0.07 -0.14 -0.02 | 0.00 0.09 | 2.55 2.53", "O1 | -0.59 0.06 -0.12 | -0.04 -0.09 -0.01 | 0.00 0.01 | -1.49 -1.50", "O2 | -0.15 -2.35 -0.03 | -0.13 -0.11 -0.10 | 0.00 0.04 | -1.50 -1.50", "O3 | 1.13 -1.11 -1.74 | -0.03 -0.07 -0.01 | 0.00 0.01 | -1.50 -1.50", "Zn1 | -0.12 1.65 1.00 | 0.45 -0.13 -0.06 | 0.00 0.17 | 1.29 1.11", "Zn2 | 2.22 -1.30 1.25 | -0.03 0.24 -0.06 | 0.00 0.13 | 1.10 0.98", "Zn3 | -1.59 0.47 -2.06 | 0.00 -0.01 0.04 | 0.00 0.00 | 1.33 1.33", "Zn4 | -1.79 -1.61 0.95 | -0.04 0.05 -0.01 | 0.00 0.00 | 1.31 1.31", "Zn5 | -3.60 1.62 0.91 | 0.03 0.00 0.01 | 0.00 0.00 | 1.26 1.27", "Zn6 | 3.58 1.62 0.97 | -0.32 -0.15 -0.07 | 0.00 0.21 | 1.25 1.00", "Zn7 | 1.59 0.65 -2.60 | 0.01 -0.01 0.14 | 0.00 0.02 | 1.31 1.29", "O4 | 4.82 0.43 0.19 | -0.03 0.04 0.02 | 0.00 0.03 | -1.28 -1.29", "O5 | 3.21 1.40 2.81 | 0.04 0.03 0.05 | 0.00 0.06 | -1.29 -1.29", "O6 | 1.62 0.52 -4.82 | 0.01 -0.01 -0.03 | 0.00 0.00 | -1.30 -1.31", "Zn8 | 3.38 1.50 -4.48 | -0.02 -0.02 0.01 | 0.00 0.00 | 1.31 1.31"]}, "curves_in_HSE06": {"columns": "x | Q in u½Å | the cell's energy in eV above its own minimum, of P_O(+5) | of P_O(+4). Brackets mark a point that the curve leaves out, as one charge's electrons are changing their state there or before it, and a dash one that wasn't obtained.", "points": ["-1.63 | -9.68 | 2.612 | (2.820)", "-1.21 | -7.17 | 1.408 | (1.687)", "-0.79 | -4.70 | 0.600 | (0.930)", "-0.38 | -2.23 | 0.135 | (0.495)", "0.00 | 0.00 | 0.000 | (0.353)", "0.25 | 1.48 | 0.062 | (0.337)", "0.50 | 2.97 | 0.250 | 0.227", "0.75 | 4.45 | 0.572 | 0.069", "1.00 | 5.94 | 1.034 | 0.000", "1.37 | 8.13 | 1.993 | 0.199", "1.63 | 9.66 | 2.885 | 0.638", "1.89 | 11.22 | 4.068 | 1.460", "2.12 | 12.60 | (5.498) | 2.698"]}, "host_crystal": {"primitive_cell_Å": ["3.2354 0.0000 0.0000", "-1.6177 2.8020 0.0000", "0.0000 0.0000 5.2115"], "supercell_matrix": [[2, 4, -1], [1, -3, -1], [-4, -3, -1]], "nearest_image_Å": 12.4, "means_over_directions_in_r²SCAN": {"optical_permittivity": 4.36, "static_permittivity": 9.08, "mean_longitudinal_optical_phonon_meV": 70}, "masses_of_one_band_and_valley_in_HSE06": {"electron": {"density_of_states": 0.25, "harmonic_mean": 0.25}, "hole": {"density_of_states": 1.7, "harmonic_mean": 0.7}}}, "notes_on_the_results": {"notes_with_values_in_HSE06_unless_they_name_another_method": ["This P_O(+5) lies 0.52 eV above the lowest that was found at that charge, which is no longer the defect as it's named. The level between the two charges' lowest states is at 1.70 eV from the valence band's edge.", "In P_O(+5), P has left its site.", "The search for starts, in HSE06 or r²SCAN, met a state well under its own lowest P_O(+5), at this charge or another, in which the host had rearranged further or another defect had formed. That state wasn't taken as a start.", "In P_O(+4), P has left its site.", "P_O(+4) is never the lowest charge (a negative U), by at least 0.17 eV: +5 and +3 are equal at 1.01 eV from the valence band's edge.", "In HSE06, DD-r²SCAN, HISS and r²SCAN the charge correction of P_O(+5) is large or fits poorly, so the level is less sure.", "In HSE06, DD-r²SCAN, HISS and r²SCAN the charge correction of P_O(+4) is large or fits poorly, so the level is less sure."]}, "run_times": ["HSE06 relaxation and search for lower electronic states in our DFT code, 3 runs (140 atoms): 20 to 29 s each on one H100.", "HSE06 in our DFT code: both charges' relaxations, the points of both curves, and the searches for lower electronic states (140 atoms): 148 s on one H100.", "HSE06 relaxation of the perfect supercell, and band edges in the primitive cell, in our DFT code (140 atoms): 13 s on one H200.", "HSE06 electron–phonon couplings with the band edges in our DFT code (140 atoms): 72 s on one H100.", "DD-r²SCAN in our DFT code: both charges' relaxations, the points of both curves, and the searches for lower electronic states (140 atoms): 190 s on one H100.", "DD-r²SCAN relaxation of the perfect supercell, and band edges in the primitive cell, in our DFT code (140 atoms): 17 s on one H200.", "HISS in our DFT code: both charges' relaxations, the points of both curves, and the searches for lower electronic states (140 atoms): 202 s on one H100.", "HISS relaxation of the perfect supercell, and band edges in the primitive cell, in our DFT code (140 atoms): 26 s on one H200.", "r²SCAN in our DFT code: both charges' relaxations, the points of both curves, and the searches for lower electronic states (140 atoms): 701 s on 32 vCPUs (Intel Xeon 6975P-C).", "r²SCAN relaxation of the perfect supercell, and band edges in the primitive cell, in our DFT code (140 atoms): 12 s on 32 vCPUs (AMD EPYC)."]}